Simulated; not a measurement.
{"formula": "VAlGe", "space_group": "Fdd2", "property": "relaxed structure and formation energy", "method": {"name": "r²SCAN", "program": "dft", "known_error": "On magnetic metals in our tests, it missed measured formation enthalpies by 0.08 eV per atom and volumes by 2% on average. Its competing phases and elements may have used any of our builds. Put on one zero, their energies agreed within 0.13 meV per atom in nine of ten, but about one magnetic run in fifty ended in another state."}, "notes": ["A learned potential took the relaxation's first steps, and DFT finished it. No distortion of lower symmetry was looked for, except any that an order of spins or orbitals brings, so the crystal may be unstable against one.", "The hull is built from a list of measured and predicted phases of these elements, in the same method. Most of those were relaxed by a learned potential and then loosely by DFT, which in a few left the potential's cell as it was.", "In our tests the cohesive energies of 22 transition metals missed by 0.4 eV per atom on average, and a compound carries its elements' errors in proportion.", "The states at the Fermi level are averaged over about 0.1 eV.", "The formation energy is relative to bcc V, fcc Al and diamond Ge."], "caution": "Some of these results are doubtful; see the notes after them.", "values": {"formation_energy_eV_per_atom": -0.255, "energy_above_hull_meV_per_atom": 45, "cohesive_energy_eV_per_atom": 4.3, "band_gap_eV": 0.0, "states_at_fermi_level_per_eV_per_atom": 0.29, "unenhanced_sommerfeld_coefficient_mJ_per_K2_per_mol_of_atoms": 0.68, "density_g_per_cm3": 5.74, "volume_Å3_per_atom": 14.52, "magnetic_order": "antiferromagnetic", "kind_of_order_is_decided_in_this_method": true, "net_moment_μB_per_formula_unit": 0.0, "dimensions_of_bonding": 3, "is_polar": true, "nearest_neighbours_Å": {"V–Ge": 2.57, "V–Al": 2.58}, "neighbours": {"V": "5 Ge (2 at 2.57, 1 at 2.70 and 2 at 2.82 Å), 5 Al (2 at 2.58, 1 at 2.75 and 2 at 2.80 Å) and 4 V at 3.23 Å", "Al": "5 V (2 at 2.58, 1 at 2.75 and 2 at 2.80 Å) and 5 Ge (2 at 2.60, 2 at 2.76 and 1 at 2.82 Å)", "Ge": "5 V (2 at 2.57, 1 at 2.70 and 2 at 2.82 Å) and 5 Al (2 at 2.60, 2 at 2.76 and 1 at 2.82 Å)"}, "shortest_distances_of_other_pairs_Å": {"Al–Al": 3.23, "Ge–Ge": 3.23}, "lowest_mixture_of_other_formulas": [{"formula": "VAl3", "space_group": "I4/mmm", "share_of_atoms": 0.444, "formation_energy_eV_per_atom": -0.336, "structure_is_from": "the Materials Project"}, {"formula": "V5Ge3", "space_group": "I4/mcm", "share_of_atoms": 0.356, "formation_energy_eV_per_atom": -0.422, "structure_is_from": "the Materials Project"}, {"formula": "Ge", "share_of_atoms": 0.2}], "energy_above_that_mixture_meV_per_atom": 45}, "structure": {"cell": {"a": 4.858, "b": 8.676, "c": 8.265}, "sites": [["V", "8a", 0, 0, 0], ["Al", "8a", 0, 0, 0.3323], ["Ge", "8a", 0, 0, 0.6734]], "relaxed_in": "r²SCAN", "before_relaxation": {"source": "a calculated one from the Alexandria database", "space_group": "Fdd2", "cell": {"a": 4.88, "b": 8.703, "c": 8.284}, "sites": [["V", "8a", 0, 0, 0], ["Al", "8a", 0, 0, 0.3322], ["Ge", "8a", 0, 0, 0.6726]]}}, "notes_on_the_results": {"notes": ["Another structure of this formula, one built by analogy with a form of MnAlGe, in space group P4/nmm, lies 22 meV per atom below the crystal. That structure has a formation energy of −0.277 eV per atom and 15.3 Å³ per atom, and is listed with 6 atoms in its primitive cell. On its own mesh of k-points, that structure's gap is zero in r²SCAN.", "Only some starts reach its moments, and DFT often gives such a metal moments that the real one lacks, so this one's may not be real.", "In its magnetic order, a distortion strains the crystal by up to 0.6%, which is averaged out in the structure that is given.", "Its electrons could fill whole bands, but these overlap the next by at least 1.08 eV."]}, "run_times": {"relaxation_and_ground_state": ["The learned potential PET-OMat, first guess at the structure, which DFT may not use (6 atoms): 10 s on 4 vCPUs (AMD EPYC).", "r²SCAN single point, 9 runs (6 atoms): from 7 s (360 k-points, light settings) to 20 s (360 k-points, spin-polarised, light settings) on 4 vCPUs (AMD EPYC), summing to 2.1 min.", "r²SCAN single point, 6 runs (12 atoms, spin-polarised): from 10 s (180 k-points, light settings) to 35 s (540 k-points) on 16 vCPUs (AMD EPYC), summing to 1.9 min.", "r²SCAN relaxation, 2 runs (6 atoms, 8×8×8 k-mesh): 16 s (6 steps) and 16 s (5 steps) on 4 vCPUs (AMD EPYC).", "r²SCAN relaxation, 2 runs (12 atoms, spin-polarised, 6 steps): 25 s (250 k-points) and 35 s (256 k-points) on 16 vCPUs (AMD EPYC).", "r²SCAN single point with band energies (12 atoms, 540 k-points, bands at 354 k-points, spin-polarised): 57 s on 16 vCPUs (AMD EPYC).", "Together these used 73 vCPU-minutes."]}}